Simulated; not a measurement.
{"material": "amorphous Hf₀.₇B₀.₃O₁.₈₅ on monolayer MoS₂", "family": "amorphous insulators on monolayer channels", "design": {"channel": "MoS2", "host": "Hf", "guest": "B", "share": 0.3, "nitrogen": 0}, "what": "one cell of amorphous Hf₀.₇B₀.₃O₁.₈₅", "formula": "Hf28B12O74", "method": "Quenched from the melt with the learned potential PET-MAD, which also gave the vibrations, and relaxed with its cell in r²SCAN (our DFT code). The gap with vibrations is from one snapshot, so its difference from the gap at rest is noisy. A gap is at Γ. It passes over one filled level for every 20 anions, and up to as many empty ones that are spread over fewer than ten atoms. The optical permittivity is from r²SCAN in VASP.", "check_against_measurements": {"summary": "This method failed its check, against 20 barriers for holes by photoemission on MoS₂ and WS₂ of one or more layers. A change of insulator was 1.31 eV off (root mean square), where 0.5 was allowed and predicting no change gives 1.28. The values were 1.0 eV off, and the worst, one each of TiO₂ and ZnO, 2.5 eV. Three changes of channel on silica were 0.95 eV off, against 0.57. Six conduction edges by internal photoemission were from 0.4 eV too low to 1.4 eV too high. These figures are from before hydrogen was tethered to the anions in the melt. The channel's gap, which the barrier for electrons subtracts, is unchecked, as are the density, the permittivity and the bonds.", "properties": {}}, "caveats": ["By our own rule, a cell is partly crystallised if its cations' strongest Bragg peak is over half a perfect crystal's. Glassy ones have 0.15 to 0.4 of it, and some lie between.", "The hybrid's gaps of these glasses can miss those of real films by about 2 eV either way. Silica's is 9.9 eV against a measured 8.9 (Afanas'ev and Stesmans, 2000)."], "quench_ps": 14.1, "partly_crystallised": false, "density_g_cm3": 7.08, "optical_permittivity_zz": 3.594, "gap_ev": {"r2scan": 4.749, "hse06": 5.881, "dielectric_dependent_pbe0": 6.916, "dielectric_dependent_pbe0_with_vibrations": 6.503}, "cations": {"B": {"anions_around": 3.0, "median_bond_angstrom": 1.367}, "Hf": {"anions_around": 6.179, "median_bond_angstrom": 2.106}}, "largest_force_left_ev_angstrom": 0.054, "structure_from_learned_potential": {"lattice_angstrom": [[11.419, 0.0, 0.0], [0.0, 11.419, 0.0], [0.0, 0.0, 11.419]], "sites_fractional": [["B", 0.5743, 0.6535, 0.1744], ["O", 0.2673, 0.1158, 0.2052], ["O", 0.487, 0.9914, 0.9102], ["O", 0.2115, 0.7665, 0.5389], ["O", 0.3978, 0.6326, 0.5915], ["O", 0.7972, 0.3441, 0.1084], ["B", 0.8256, 0.4101, 0.006], ["B", 0.1807, 0.706, 0.4424], ["O", 0.6067, 0.5594, 0.1087], ["Hf", 0.647, 0.3531, 0.4833], ["O", 0.3857, 0.1573, 0.0102], ["O", 0.0788, 0.2854, 0.553], ["Hf", 0.9287, 0.3434, 0.2439], ["Hf", 0.632, 0.8903, 0.494], ["O", 0.6791, 0.9958, 0.1352], ["O", 0.5418, 0.5441, 0.7751], ["O", 0.5147, 0.2299, 0.4526], ["Hf", 0.5761, 0.8985, 0.0414], ["O", 0.0623, 0.3014, 0.1416], ["O", 0.1186, 0.5996, 0.4726], ["Hf", 0.2458, 0.9399, 0.1539], ["B", 0.4363, 0.1075, 0.1106], ["O", 0.1928, 0.482, 0.6426], ["O", 0.5721, 0.349, 0.6611], ["B", 0.2115, 0.0196, 0.6262], ["Hf", 0.3071, 0.7957, 0.91], ["O", 0.734, 0.4424, 0.9412], ["O", 0.1776, 0.7314, 0.3298], ["O", 0.6777, 0.9476, 0.3417], ["O", 0.6033, 0.7617, 0.1375], ["O", 0.2327, 0.1256, 0.6867], ["O", 0.0432, 0.6004, 0.8115], ["O", 0.9755, 0.1266, 0.9341], ["O", 0.5388, 0.8182, 0.6961], ["Hf", 0.3294, 0.0704, 0.8594], ["Hf", 0.8061, 0.6662, 0.5945], ["O", 0.6666, 0.8647, 0.8864], ["O", 0.6645, 0.7029, 0.4888], ["O", 0.5094, 0.4752, 0.4899], ["Hf", 0.1724, 0.4124, 0.4781], ["Hf", 0.1231, 0.6461, 0.6704], ["O", 0.5706, 0.3707, 0.2799], ["Hf", 0.4225, 0.2771, 0.3005], ["O", 0.9504, 0.9468, 0.8218], ["O", 0.0733, 0.8863, 0.1546], ["O", 0.1713, 0.9965, 0.3331], ["Hf", 0.5858, 0.9967, 0.7651], ["B", 0.7342, 0.9847, 0.2401], ["O", 0.9457, 0.0129, 0.4839], ["O", 0.9695, 0.7414, 0.6279], ["B", 0.9962, 0.854, 0.062], ["Hf", 0.9251, 0.1884, 0.5142], ["Hf", 0.0537, 0.2794, 0.9561], ["Hf", 0.0556, 0.5849, 0.9809], ["O", 0.4526, 0.1309, 0.7435], ["Hf", 0.1942, 0.3052, 0.7207], ["O", 0.9437, 0.791, 0.3393], ["O", 0.7737, 0.8603, 0.6055], ["Hf", 0.697, 0.4377, 0.7556], ["Hf", 0.4101, 0.1459, 0.568], ["B", 0.2454, 0.0919, 0.3211], ["O", 0.3084, 0.1522, 0.4023], ["Hf", 0.9889, 0.9518, 0.3213], ["O", 0.2367, 0.953, 0.9768], ["O", 0.7608, 0.2266, 0.5138], ["O", 0.3365, 0.3899, 0.7987], ["O", 0.1122, 0.9615, 0.6347], ["O", 0.2166, 0.2178, 0.8916], ["O", 0.4683, 0.7468, 0.9334], ["O", 0.3109, 0.9856, 0.5634], ["O", 0.9313, 0.9457, 0.0238], ["O", 0.4658, 0.8196, 0.4715], ["O", 0.5023, 0.1748, 0.1818], ["O", 0.2869, 0.3968, 0.3495], ["O", 0.7862, 0.4073, 0.3735], ["O", 0.7519, 0.6345, 0.7601], ["Hf", 0.3628, 0.8127, 0.6237], ["O", 0.8707, 0.5378, 0.2482], ["O", 0.222, 0.6592, 0.9932], ["Hf", 0.1946, 0.435, 0.1903], ["Hf", 0.616, 0.3923, 0.1096], ["O", 0.0476, 0.3393, 0.7964], ["O", 0.9409, 0.4347, 0.9864], ["O", 0.5137, 0.3604, 0.979], ["O", 0.7177, 0.0983, 0.788], ["O", 0.7951, 0.2895, 0.7578], ["O", 0.9467, 0.2084, 0.3414], ["O", 0.9913, 0.7438, 0.0205], ["O", 0.7443, 0.4867, 0.5937], ["O", 0.0752, 0.5709, 0.1613], ["O", 0.259, 0.7133, 0.7584], ["O", 0.429, 0.9855, 0.1265], ["B", 0.9512, 0.0087, 0.9234], ["Hf", 0.5074, 0.6436, 0.4442], ["O", 0.181, 0.4261, 1.0], ["O", 0.3024, 0.576, 0.1697], ["O", 0.3252, 0.317, 0.5792], ["O", 0.8507, 0.0095, 0.2456], ["Hf", 0.3452, 0.3337, 0.9721], ["O", 0.8805, 0.5882, 0.4435], ["Hf", 0.0151, 0.6362, 0.3146], ["B", 0.8333, 0.5151, 0.3602], ["Hf", 0.9394, 0.9302, 0.6533], ["B", 0.2804, 0.6677, 0.1042], ["O", 0.5161, 0.6382, 0.2771], ["O", 0.8914, 0.1169, 0.679], ["O", 0.3292, 0.9133, 0.773], ["O", 0.0608, 0.4324, 0.3357], ["B", 0.8012, 0.172, 0.7432], ["O", 0.557, 0.0231, 0.5823], ["O", 0.3175, 0.7818, 0.1192], ["Hf", 0.4297, 0.4627, 0.6592], ["Hf", 0.6011, 0.7129, 0.8189], ["O", 0.3425, 0.3449, 0.1475]]}, "structure_after_r2scan": {"lattice_angstrom": [[11.463, 0.069, -0.217], [0.069, 10.968, -0.058], [-0.217, -0.058, 11.778]], "sites_fractional": [["B", 0.5975, 0.6527, 0.1848], ["O", 0.3401, 0.0955, 0.2724], ["O", 0.494, 0.0024, 0.9018], ["O", 0.2048, 0.742, 0.5483], ["O", 0.4093, 0.6349, 0.6081], ["O", 0.7957, 0.334, 0.0988], ["B", 0.8163, 0.407, 0.0013], ["B", 0.2182, 0.6678, 0.4556], ["O", 0.6572, 0.5502, 0.1524], ["Hf", 0.6392, 0.3515, 0.4734], ["O", 0.407, 0.1866, 0.9865], ["O", 0.0622, 0.2783, 0.5512], ["Hf", 0.9286, 0.319, 0.2335], ["Hf", 0.6223, 0.8939, 0.4914], ["O", 0.6757, 0.9936, 0.1396], ["O", 0.5461, 0.5338, 0.7845], ["O", 0.4958, 0.2234, 0.4463], ["Hf", 0.5774, 0.9005, 0.0326], ["O", 0.0546, 0.2898, 0.1287], ["O", 0.1317, 0.5777, 0.4389], ["Hf", 0.2611, 0.9573, 0.155], ["B", 0.4586, 0.1328, 0.0824], ["O", 0.1665, 0.4792, 0.6282], ["O", 0.5756, 0.343, 0.6542], ["B", 0.2039, 0.0203, 0.6339], ["Hf", 0.301, 0.795, 0.9007], ["O", 0.7254, 0.4279, 0.9296], ["O", 0.3063, 0.6655, 0.3869], ["O", 0.6589, 0.948, 0.3398], ["O", 0.6007, 0.7532, 0.1195], ["O", 0.2206, 0.1286, 0.697], ["O", 0.0535, 0.6274, 0.831], ["O", 0.9659, 0.1381, 0.9055], ["O", 0.5352, 0.8242, 0.7028], ["Hf", 0.33, 0.0811, 0.8568], ["Hf", 0.7898, 0.6612, 0.5821], ["O", 0.6698, 0.8621, 0.8893], ["O", 0.6444, 0.7047, 0.4929], ["O", 0.5007, 0.4749, 0.4921], ["Hf", 0.1789, 0.3794, 0.4706], ["Hf", 0.1126, 0.6434, 0.6797], ["O", 0.5662, 0.3717, 0.2914], ["Hf", 0.4195, 0.2729, 0.2929], ["O", 0.9472, 0.9387, 0.8156], ["O", 0.0805, 0.919, 0.1457], ["O", 0.1684, 0.0169, 0.3176], ["Hf", 0.5854, 0.0043, 0.7616], ["B", 0.7226, 0.9595, 0.2427], ["O", 0.9492, 0.0018, 0.4815], ["O", 0.96, 0.7268, 0.6215], ["B", 0.9962, 0.877, 0.0646], ["Hf", 0.9133, 0.1812, 0.504], ["Hf", 0.0469, 0.2898, 0.947], ["Hf", 0.0492, 0.5989, 0.9933], ["O", 0.4466, 0.1398, 0.7401], ["Hf", 0.1841, 0.3156, 0.7235], ["O", 0.0234, 0.7939, 0.3468], ["O", 0.7691, 0.8645, 0.5979], ["Hf", 0.702, 0.4362, 0.7466], ["Hf", 0.4039, 0.1497, 0.5707], ["B", 0.2504, 0.1002, 0.3479], ["O", 0.2544, 0.1846, 0.4325], ["Hf", 0.9921, 0.9665, 0.317], ["O", 0.2501, 0.9602, 0.9785], ["O", 0.7468, 0.2111, 0.5023], ["O", 0.3272, 0.4041, 0.8008], ["O", 0.1117, 0.95, 0.6434], ["O", 0.21, 0.2288, 0.895], ["O", 0.4633, 0.752, 0.9283], ["O", 0.2984, 0.9914, 0.5655], ["O", 0.9311, 0.9677, 0.0141], ["O", 0.4554, 0.8301, 0.4827], ["O", 0.5236, 0.2057, 0.1536], ["O", 0.2954, 0.3984, 0.3423], ["O", 0.7851, 0.3914, 0.368], ["O", 0.745, 0.6334, 0.7469], ["Hf", 0.3584, 0.8124, 0.6267], ["O", 0.8788, 0.5128, 0.2443], ["O", 0.2171, 0.6843, 0.0116], ["Hf", 0.192, 0.4302, 0.1945], ["Hf", 0.6157, 0.3829, 0.1251], ["O", 0.0446, 0.3645, 0.797], ["O", 0.9292, 0.4469, 0.988], ["O", 0.4886, 0.4238, 0.0193], ["O", 0.7264, 0.0987, 0.7813], ["O", 0.8081, 0.2914, 0.7439], ["O", 0.9369, 0.1701, 0.3269], ["O", 0.9811, 0.7576, 0.0403], ["O", 0.7416, 0.4795, 0.5815], ["O", 0.0811, 0.5809, 0.1743], ["O", 0.2589, 0.7062, 0.7587], ["O", 0.4373, 0.0112, 0.1051], ["B", 0.9464, 0.0142, 0.9082], ["Hf", 0.4766, 0.6451, 0.4321], ["O", 0.1685, 0.4409, 0.005], ["O", 0.3092, 0.5659, 0.1591], ["O", 0.3217, 0.324, 0.59], ["O", 0.8394, 0.9351, 0.2506], ["Hf", 0.3354, 0.365, 0.9752], ["O", 0.8588, 0.5964, 0.4222], ["Hf", 0.0091, 0.6237, 0.3197], ["B", 0.8273, 0.5028, 0.3478], ["Hf", 0.9377, 0.9223, 0.6489], ["B", 0.2816, 0.6753, 0.1178], ["O", 0.5388, 0.6528, 0.2821], ["O", 0.8904, 0.1103, 0.6648], ["O", 0.3247, 0.9181, 0.7721], ["O", 0.0647, 0.3955, 0.3275], ["B", 0.8083, 0.1691, 0.7334], ["O", 0.5517, 0.0303, 0.5863], ["O", 0.3139, 0.7892, 0.1611], ["Hf", 0.4357, 0.4626, 0.662], ["Hf", 0.5995, 0.7119, 0.818], ["O", 0.3101, 0.3088, 0.1428]]}, "run_times": ["r²SCAN and HSE06 on the channel in our DFT code, 2 runs (3 to 12 atoms): 8 to 30 s each on 16 vCPUs (AMD EPYC, Intel Xeon).", "melt, quench and vibrations of the glass with PET-MAD, 6 runs (114 atoms): 2,538 to 2,713 s each on 4 vCPUs (AMD EPYC).", "r²SCAN relaxation of the glass in our DFT code, 6 runs (114 atoms): 170 to 969 s each on 16 vCPUs (AMD EPYC, Intel Xeon).", "levels of the glass in our DFT code, once with HSE06 and twice with dielectric-dependent PBE0, 6 runs (114 atoms): 505 to 909 s each on 16 vCPUs (AMD EPYC, Intel Xeon).", "melt and quench of the film with PET-MAD, 16 runs (126 atoms): 1,660 to 2,568 s each on 4 vCPUs (AMD EPYC).", "relaxation of the sheet on the film with PET-MAD and D3, 16 runs (162 atoms): 400 to 730 s each on 4 vCPUs (AMD EPYC).", "r²SCAN+rVV10 relaxation of the stack in our DFT code, 16 runs (162 atoms): 93 to 201 s each on 16 vCPUs (AMD EPYC, Intel Xeon)."]}